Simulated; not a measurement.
{"formula": "MgCdSe2", "space_group": "P3m1", "property": "relaxed structure and formation energy", "method": {"name": "r²SCAN+rVV10", "program": "dft"}, "notes": ["A learned potential took the relaxation's first steps, and DFT finished it. No distortion of lower symmetry was looked for, except any that an order of spins or orbitals brings, so the crystal may be unstable against one.", "The hull is built from a list of measured and predicted phases of these elements, in the same method. Most of those were relaxed by a learned potential and then loosely by DFT, which in a few left the potential's cell as it was.", "A label such as Se1 counts that element's sites, in the structure's order.", "The formation energy is relative to hcp Mg, hcp Cd and trigonal Se.", "The gap in r²SCAN+rVV10 is typically 20 to 30% too narrow, by our tests."], "structure": {"cell": {"a": 4.071, "c": 6.84}, "sites": [["Mg", "1a", 0, 0, 0], ["Cd", "1b", "1/3", "2/3", 0.4689], ["Se", "1b", "1/3", "2/3", 0.8419], ["Se", "1c", "2/3", "1/3", 0.2776]], "relaxed_in": "r²SCAN+rVV10", "before_relaxation": {"source": "a calculated one from the Alexandria database", "space_group": "P3m1", "cell": {"a": 4.138, "c": 6.905}, "sites": [["Mg", "1a", 0, 0, 0], ["Cd", "1b", "1/3", "2/3", 0.4709], ["Se", "1b", "1/3", "2/3", 0.8475], ["Se", "1c", "2/3", "1/3", 0.2818]]}}, "values": {"formation_energy_eV_per_atom": -1.028, "energy_above_hull_meV_per_atom": 72, "cohesive_energy_eV_per_atom": 3.16, "band_gap_eV": 1.64, "gap_is_direct": true, "least_direct_gap_eV": 1.64, "density_g_per_cm3": 4.98, "volume_Å3_per_atom": 24.54, "magnetic_order": "none", "dimensions_of_bonding": 3, "is_polar": true, "nearest_neighbours_Å": {"Cd–Se": 2.55, "Mg–Se": 2.59}, "neighbours": {"Mg": "6 Se (3 at 2.59 and 3 at 3.02 Å) [MgSe₆ octahedron, uneven bonds, angles 85 to 104°]", "Cd": "4 Se (1 at 2.55 and 3 at 2.69 Å) [CdSe₄ tetrahedron, angles 98 to 119°]", "Se1": "1 Cd at 2.55 Å and 3 Mg at 2.59 Å", "Se2": "3 Cd at 2.69 Å and 3 Mg at 3.02 Å"}, "shortest_distances_of_other_pairs_Å": {"Mg–Cd": 3.98}, "lowest_mixture_of_other_formulas": [{"formula": "CdSe", "space_group": "P6_3mc", "share_of_atoms": 0.5, "formation_energy_eV_per_atom": -0.726, "structure_is_from": "the Materials Project"}, {"formula": "MgSe", "space_group": "Fm-3m", "share_of_atoms": 0.5, "formation_energy_eV_per_atom": -1.473, "structure_is_from": "the Materials Project"}], "energy_above_that_mixture_meV_per_atom": 72}, "notes_on_the_results": {"notes": ["Through its 6 Se, Mg shares edges with 6 Mg and 3 Cd, and corners with 6 Cd. Through its 4 Se, Cd shares edges with 3 Mg, and corners with 6 Mg and 6 Cd (Cd–Se–Cd 98°).", "Another structure of this formula, one built by analogy in space group P-4m2, lies 58 meV per atom below the crystal. That structure has a formation energy of −1.086 eV per atom and 27.1 Å³ per atom, and is listed with 4 atoms in its primitive cell. On its own mesh of k-points, that structure's gap is 2.0 eV in r²SCAN+rVV10.", "No moments survive from a start with parallel spins.", "The band gap is direct, at Γ."], "on_the_method": {"known_error": "On compounds with a large volume per atom in our tests, it missed measured formation enthalpies by 0.06 eV per atom and volumes by 1.7% on average. Its competing phases and elements may have used any of our builds. Put on one zero, their energies agreed within 0.13 meV per atom in nine of ten, but about one magnetic run in fifty ended in another state."}}, "run_times": {"relaxation_and_ground_state": ["The learned potential PET-MAD, first guess at the structure, which DFT may not use (4 atoms): 12 s on 4 vCPUs (AMD EPYC).", "r²SCAN+rVV10 single point, 2 runs (4 atoms): 9 s (144 k-points, spin-polarised) and 9 s (450 k-points) on 4 vCPUs (AMD EPYC).", "r²SCAN+rVV10 relaxation (4 atoms, 144 k-points, 5 steps): 10 s on 4 vCPUs (AMD EPYC).", "r²SCAN+rVV10 single point with band energies, 2 runs (4 atoms, 144 k-points): 6 s (bands at 4 k-points) and 10 s (bands at 82 k-points) on 4 vCPUs (AMD EPYC).", "Together these used 3.7 vCPU-minutes."]}}